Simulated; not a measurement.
{"formula": "BaAgSeI", "space_group": "R-3m", "property": "Bader charges", "method": {"name": "r²SCAN+rVV10, with Bader's analysis of the density", "program": "our DFT code", "known_error": "In our tests on over 100 crystals, our DFT code's and VASP's mean charges of an element differed by 0.01 e in the median, and by about 0.3 e at most, in perchlorates, where our DFT code's match a calculation with all the electrons."}, "notes": ["A Bader charge is not an oxidation state: in a salt it's usually smaller, and in an alloy it also counts how the atoms share the space.", "Our own script averages the atoms' charges, and gives any maximum of the density on a bond between two like atoms of a non-metal or metalloid to those atoms.", "The values leave out spin–orbit coupling.", "The remaining notes are on the crystal's structure and ground state.", "r²SCAN+rVV10 puts Cu's and Ag's filled d levels too high, so such a compound's gap is typically 0.6 to 1.1 eV too narrow, and can close."], "structure": {"cell": {"a": 4.643, "c": 44.201}, "sites": [["Ag", "6c", 0, 0, 0.1882], ["Ba", "6c", 0, 0, 0.418], ["Se", "6c", 0, 0, 0.1266], ["I", "6c", 0, 0, 0.2954]], "relaxed_in": "r²SCAN+rVV10", "starting_structure": "a calculated one from the Alexandria database"}, "values": {"mean_charges_e": {"Ag": 0.28, "Ba": 1.43, "Se": -0.99, "I": -0.72}, "mean_basin_volumes_Å3": {"Ag": 23.4, "Ba": 27.3, "Se": 31.4, "I": 54.4}}, "ground_state": {"method": "r²SCAN+rVV10", "program": "our DFT code", "energy_above_hull_meV_per_atom": 81, "magnetic_order": "none"}, "run_times": {"this_property": ["Our DFT code, r²SCAN+rVV10 single point with Bader charges (8 atoms, 128 k-points): 33 s on 4 vCPUs (Intel Xeon)."]}}